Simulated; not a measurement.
{"property": "migration barrier of a dopant or an impurity", "host": "W", "host_structure": "bcc", "guest": "Au", "defect": "Au on a site of W, paired with a vacancy of W", "definition": "The highest point of the lowest path that was found on which the guest can travel without end in at least one direction, counted from the defect's lowest form (a form is a relaxed local minimum). As for diffusion in equilibrium, the path needn't pass through that form, though a guest that starts there has to get out of it first. Only paths on which the vacancy stays within 4.5 Å of the guest's site count, so the path has any way that the vacancy needs round the guest as well as their exchange. It leaves out the energy to form the vacancy.", "method": "Plane-wave PAW DFT in our DFT code, on the host's r²SCAN lattice, with the supercell fixed and all atoms free. Forms were relaxed from many starts and joined by climbing-image elastic bands, in r²SCAN at 420 eV, in 128 sites with 2×2×2 k-points. In all it took 12 relaxations and 12 bands in r²SCAN. r²SCAN's barrier is from single points on the deciding structures, at 520 eV with 4×4×4 k-points. It has no spin polarisation. There is no zero-point, thermal, spin–orbit or added dispersion term.", "known_errors": "r²SCAN missed 10 measured activation energies of solutes in Cu and Al by 0.23 eV on average (at worst 0.56 too low). No other host was checked. The search can miss a lower form or path. A second one, with other random starts and twice the effort, moved 3 of 97 barriers by over 0.1 eV. VASP, on the same structures, came within 0.02 eV of 18 r²SCAN barriers of closed-shell defects in hosts with a gap, on average, and 0.11 at worst.", "migration_barrier_eV": {"r2SCAN": 2.0}, "r2SCAN_barrier_is_for_travel": "in all three dimensions", "highest_hop_in_which_the_guest_moves": {"top_over_the_lowest_form_eV": {"r2SCAN": 0.74}, "top_over_its_own_lower_end_in_r2SCAN_as_relaxed_eV": 0.67}, "diffusion_by_thermal_vacancies": {"about": "The activation energy is the formation energy, less the binding (positive if they attract), plus the migration barrier, all in r²SCAN.", "r2SCAN_vacancy_formation_eV": 3.67, "r2SCAN_binding_of_the_lowest_pair_eV": 0.9, "r2SCAN_activation_energy_eV": 4.77}, "directions": {"about": "These are r²SCAN's as relaxed, and those by extent count from form A. Directions and planes are in the conventional cell, and stand for their equivalents, which together may span more dimensions than one path does. All but the lowest had a lighter search, and so are upper bounds.", "r2SCAN_barriers_by_extent_of_travel_eV": {"in all three dimensions": 1.84}}, "path": {"about": "Structures and energies here are r²SCAN's as relaxed, before the final single points, and energies count from form A. A letter stands for all of a form's copies by symmetry, and a hop may be taken either way. Up to five of the lowest forms are listed, with those on the path. Other atoms than those named may lie well off their sites.", "forms": {"A": {"r2SCAN_energy_eV": 0.0, "is": "Au 0.4 Å from a site of W, with a site of W empty 2.7 Å from its own. Nearest to the guest are 10 W at 2.71 to 3.10 Å and 3 W at 3.38 Å."}, "B": {"r2SCAN_energy_eV": 0.83, "is": "Au on a site of W, with a site of W empty 3.2 Å from its own. Nearest to the guest are 8 W at 2.74 to 2.85 Å and 5 W at 3.13 to 3.26 Å."}, "C": {"r2SCAN_energy_eV": 0.92, "is": "Au on a site of W, with a site of W empty 4.5 Å from its own. Nearest to the guest are 8 W at 2.79 to 2.81 Å and 6 W at 3.12 to 3.16 Å."}}, "hops": [{"hop": 1, "between": ["A", "C"], "largest_moves": "W by 2.7 Å", "r2SCAN_energies_along_it_eV": [0.0, 0.59, 1.66, 1.79, 1.84, 1.7, 1.22, 0.92], "is_the_highest": true}, {"hop": 2, "between": ["A", "A"], "largest_moves": "Au by 2.0 Å", "r2SCAN_energies_along_it_eV": [0.0, 0.29, 0.67, 0.49, 0.13, 0.0]}], "a_sequence_of_hops_that_repeats": [1, 1, 2], "at_the_highest_saddle": "Nearest to the guest are 11 W at 2.71 to 3.08 Å and 3 W at 3.37 Å."}, "r2SCAN_as_relaxed_by_sites_in_the_supercell_eV": {"128": 1.84}, "structures": {"about": "The cells are the host's r²SCAN ones. The atoms are those within 4.5 Å of the guest, in Å from it, as r²SCAN relaxed them. The saddle needn't lie beside the lowest form.", "space_group": "Im-3m (229)", "conventional_cell_ang": [[3.169, 0.0, 0.0], [0.0, 3.169, 0.0], [0.0, 0.0, 3.169]], "supercell_ang": [[0.0, 12.676, 0.0], [12.676, 0.0, 0.0], [0.0, 0.0, -12.676]], "lowest_form": ["Au 0.00 0.00 0.00", "W -1.84 1.40 -1.40", "W 1.40 1.40 1.84", "W 1.40 -1.84 -1.40", "W 1.37 -1.79 1.79", "W -1.79 1.37 1.79", "W -1.79 -1.79 -1.37", "W 2.92 -0.19 0.19", "W -0.19 2.92 0.19", "W -0.19 -0.19 -2.92", "W -1.79 -1.79 1.79", "W -0.21 -0.21 3.36", "W -0.21 -3.36 0.21", "W -3.36 -0.21 0.21", "W 2.94 2.94 0.21", "W 2.94 -0.21 -2.95", "W -0.21 2.94 -2.95", "W 2.96 -0.21 3.39", "W 2.96 -3.39 0.21", "W -0.21 2.96 3.39", "W -0.21 -3.39 -2.96", "W -3.39 -0.21 -2.96", "W -3.39 2.96 0.21"], "highest_saddle": ["Au 0.00 0.00 0.00", "W -1.83 1.42 -1.41", "W 1.42 -1.83 -1.41", "W 1.40 1.40 1.86", "W -1.78 -1.78 -1.38", "W 1.38 -1.81 1.80", "W -1.81 1.38 1.80", "W 1.97 1.97 -0.82", "W -0.17 -0.17 -2.92", "W 2.98 -0.26 0.23", "W -0.26 2.98 0.23", "W -1.78 -1.78 1.78", "W -3.35 -0.20 0.20", "W -0.20 -3.35 0.20", "W -0.20 -0.20 3.36", "W -0.19 2.97 -2.94", "W 2.97 -0.19 -2.94", "W -3.37 -0.19 -2.96", "W -0.19 -3.37 -2.96"]}, "warnings_in_any_run_including_those_set_aside": {"cutoff_below_recommended": "The cutoff of 420 eV is below the recommended 500 eV.", "neb_electronic_states": "The barrier may be based on energies from two different electronic states."}, "run_times": ["a stretch of the search, which is many r²SCAN relaxations and elastic bands, in our DFT code, 2 runs (127 atoms): 3,822 to 6,106 s each on 32 vCPUs (AMD EPYC, Intel Xeon).", "r²SCAN single point, at the higher cutoff and on the finer mesh, in our DFT code, 3 runs (127 atoms): 312 to 636 s each on 16 vCPUs (AMD EPYC, Intel Xeon).", "r²SCAN single point, at the higher cutoff and on the finer mesh, in our DFT code, 3 runs (127 atoms): 522 to 617 s each on 32 vCPUs (AMD EPYC, Intel Xeon).", "r²SCAN relaxation and single point of a cell without the pair, in our DFT code, 3 runs (127 to 128 atoms): 449 to 471 s each on 16 vCPUs (AMD EPYC).", "r²SCAN relaxation and single point of a cell without the pair, in our DFT code, 3 runs (127 to 128 atoms): 595 to 646 s each on 32 vCPUs (AMD EPYC)."]}